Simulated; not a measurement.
{"pair": "Ar–Ar", "atomic_numbers": [18, 18], "series": ["Short-range repulsion between Ar and another atom", "Short-range repulsion between two atoms of one element"], "about": "The energy of two neutral atoms as they're pushed together, over that of the separate atoms in the same method. It sets how an ion scatters and slows in plasma etching, sputtering and implantation. Each value is that of the lowest electronic state found with the nuclei at rest. A real collision can be too fast to stay in that state, and can eject electrons, and in a solid the neighbours change the last few eV.", "method": "All-electron calculations in PySCF, spin-unrestricted, with scalar relativity (spin-free X2C), Gaussian nuclei, density fitting and no spin–orbit coupling. The basis is Dyall's uncontracted all-electron triple-zeta one, to which we added even-tempered diffuse functions, and d and f functions in its gaps. It has no counterpoise correction. Of the functionals, r²SCAN is the main one, and only ωB97M-V has a term for dispersion.", "search": "At each distance r²SCAN searched the spins and the numbers of filled σ, π, δ and φ orbitals, in the like double-zeta basis, with real orbitals and the symmetry C2v. It moved one electron at a time, tried the neighbouring distances' configurations and orbitals, and tried opposite spins on the two atoms. The other methods ranked up to twelve of its configurations within 2 eV of its lowest, in that basis. Its own lowest few and each of theirs were then run in the triple-zeta basis, where each method gives its lowest. They all start from r²SCAN's orbitals, so they can miss a state that it puts higher or lacks, as where Hartree–Fock would part the two spins further, or slide into another of the same symmetry. No solution's stability was tested, so one may be a saddle point, and too high. For each free atom, up to eight within 2 eV were run in every method. A d-block atom was also run from every high-spin filling of its s and d orbitals, and of their hybrids. Under about 100 eV, Hartree–Fock then made a like search of its own for the pair, and gives the lower of its two results. MP2 and CCSD(T) weren't run on that search's states.", "correlated_methods": "CCSD(T) is unrestricted MP2 in the triple-zeta basis, plus the difference between CCSD(T) and MP2 in the double-zeta one, without its highest empty orbitals. For the pair it's the lowest over the configurations that are lowest in r²SCAN, ωB97M-V or MP2. A run with an amplitude over 0.6 has broken down, and isn't counted, for the pair or for an atom. CCSD(T) also needs the same Hartree–Fock determinant in both bases. So under 100 eV it isn't given where a jump in the difference between their MP2 correlation energies suggests otherwise, as at about 0.2% of points. MP2 and CCSD(T) correlate all 36 electrons.", "formulas": "ZBL, Kr–C and Molière aren't calculations of this pair. They're the general screened Coulomb formulas that simulators of sputtering and implantation use, with the last two on Firsov's screening length, as in SDTrimSP's manual (Mutzke et al., report IPP 2019-02).", "numerical_checks": "A sample of 89 pairs was searched again, about twice as widely. Atoms with open d shells are the hardest to search, and there is one such atom in 39 of those pairs, and two in 14. Of the sample's 1845 distances, the second search was over 0.05 eV lower at 5 (at worst by 0.08 eV, for Mg–La at 2.2 Å, or 4% of its energy of 2.11 eV), and the first at 4 (at worst by 0.12 eV, for Br–Zr at 2 Å, or 7.1% of its energy of -1.67 eV). At 24 test geometries of 12 pairs, a much finer grid, exact integrals on the same density, and dropping fewer nearly dependent functions each moved r²SCAN's repulsion by at most 0.004 eV, and at most 0.7%.", "lab_check": "Pairs of noble gases missed our check against 26 curves of 14 pairs, which were fitted to the scattering of fast beams between 1954 and 1974, and mostly come from one review (Leonas, Sov. Phys. Usp. 15, 266 (1973)). At the middles of those curves, from 0.4 to 78 eV, r²SCAN's closest approach is off by a mean 5.4% (the mark was 5%, the signed mean is +3.7% and the worst 13%), CCSD(T)'s by 5.4% and the ZBL formula's by 9.7%. In its changes between pairs, of a mean 0.61 Å, r²SCAN is off by 21% (the mark was a third), with the right sign in 219 of the 222 over 0.1 Å.", "doubts": ["Some of these results are doubtful; see the notes after them."], "free_atoms_in_r²SCAN": {"Ar": {"spin": 0, "highest_filled_level_eV": -10.71}}, "energies_eV": [{"distance_Å": 0.15, "r²SCAN": 11299.5, "LDA": 11281.9, "PBE0": 11297.2, "ωB97M-V": 11302.6, "Hartree–Fock": 11309.5, "MP2": 11301.1, "CCSD(T)": 11301.9, "ZBL": 10972.2, "Kr–C": 11222.1, "Molière": 10760.8}, {"distance_Å": 0.2, "r²SCAN": 6495.6, "LDA": 6480.5, "PBE0": 6493.4, "ωB97M-V": 6498.3, "Hartree–Fock": 6502.5, "MP2": 6496.1, "CCSD(T)": 6497.1, "ZBL": 6329.6, "Kr–C": 6545.5, "Molière": 6315.4}, {"distance_Å": 0.25, "r²SCAN": 4147.3, "LDA": 4132.9, "PBE0": 4145.0, "ωB97M-V": 4149.4, "Hartree–Fock": 4154.4, "MP2": 4148.0, "CCSD(T)": 4149.0, "ZBL": 3964.2, "Kr–C": 4162.1, "Molière": 4070.9}, {"distance_Å": 0.3, "r²SCAN": 2860.1, "LDA": 2847.1, "PBE0": 2859.0, "ωB97M-V": 2862.1, "Hartree–Fock": 2871.7, "MP2": 2863.0, "CCSD(T)": 2863.8, "ZBL": 2623.6, "Kr–C": 2798.6, "Molière": 2797.6}, {"distance_Å": 0.35, "r²SCAN": 1976.3, "LDA": 1965.7, "PBE0": 1975.1, "ωB97M-V": 1977.8, "Hartree–Fock": 1983.9, "MP2": 1977.6, "CCSD(T)": 1978.5, "ZBL": 1808.4, "Kr–C": 1957.2, "Molière": 2012.4}, {"distance_Å": 0.4, "r²SCAN": 1404.8, "LDA": 1396.2, "PBE0": 1404.1, "ωB97M-V": 1406.4, "Hartree–Fock": 1411.4, "MP2": 1405.6, "CCSD(T)": 1406.4, "ZBL": 1286.8, "Kr–C": 1409.6, "Molière": 1496.9}, {"distance_Å": 0.45, "r²SCAN": 1032.3, "LDA": 1025.2, "PBE0": 1031.9, "ωB97M-V": 1033.8, "Hartree–Fock": 1038.1, "MP2": 1032.8, "CCSD(T)": 1033.6, "ZBL": 939.4, "Kr–C": 1039.2, "Molière": 1141.5}, {"distance_Å": 0.5, "r²SCAN": 782.1, "LDA": 776.0, "PBE0": 781.9, "ωB97M-V": 783.6, "Hartree–Fock": 787.5, "MP2": 782.6, "CCSD(T)": 783.2, "ZBL": 700.5, "Kr–C": 780.8, "Molière": 887.0}, {"distance_Å": 0.6, "r²SCAN": 483.2, "LDA": 478.0, "PBE0": 483.1, "ωB97M-V": 484.5, "Hartree–Fock": 488.8, "MP2": 483.9, "CCSD(T)": 484.4, "ZBL": 409.7, "Kr–C": 461.6, "Molière": 557.5}, {"distance_Å": 0.7, "r²SCAN": 321.7, "LDA": 317.5, "PBE0": 321.7, "ωB97M-V": 323.1, "Hartree–Fock": 325.2, "MP2": 322.8, "CCSD(T)": 323.0, "ZBL": 252.2, "Kr–C": 286.4, "Molière": 363.5}, {"distance_Å": 0.8, "r²SCAN": 215.8, "LDA": 211.9, "PBE0": 215.7, "ωB97M-V": 216.9, "Hartree–Fock": 221.6, "MP2": 216.0, "CCSD(T)": 216.7, "ZBL": 161.4, "Kr–C": 184.5, "Molière": 242.9}, {"distance_Å": 0.9, "r²SCAN": 142.8, "LDA": 139.6, "PBE0": 142.6, "ωB97M-V": 143.7, "Hartree–Fock": 147.1, "MP2": 143.4, "CCSD(T)": 143.8, "ZBL": 106.4, "Kr–C": 122.5, "Molière": 165.2}, {"distance_Å": 1.0, "r²SCAN": 94.68, "LDA": 91.73, "PBE0": 94.64, "ωB97M-V": 95.45, "Hartree–Fock": 98.68, "MP2": 95.08, "CCSD(T)": 95.32, "ZBL": 71.77, "Kr–C": 83.21, "Molière": 113.8}, {"distance_Å": 1.1, "r²SCAN": 64.84, "LDA": 62.0, "PBE0": 64.59, "ωB97M-V": 65.17, "Hartree–Fock": 68.38, "MP2": 64.85, "CCSD(T)": 65.27, "ZBL": 49.4, "Kr–C": 57.6, "Molière": 79.26}, {"distance_Å": 1.2, "r²SCAN": 46.71, "LDA": 44.19, "PBE0": 46.43, "ωB97M-V": 46.93, "Hartree–Fock": 49.71, "MP2": 46.76, "CCSD(T)": 47.06, "ZBL": 34.58, "Kr–C": 40.47, "Molière": 55.66}, {"distance_Å": 1.3, "r²SCAN": 35.37, "LDA": 33.57, "PBE0": 35.29, "ωB97M-V": 36.13, "Hartree–Fock": 37.93, "MP2": 35.98, "CCSD(T)": 36.14, "ZBL": 24.57, "Kr–C": 28.78, "Molière": 39.36}, {"distance_Å": 1.4, "r²SCAN": 27.29, "LDA": 25.73, "PBE0": 27.2, "ωB97M-V": 27.97, "Hartree–Fock": 29.34, "MP2": 27.82, "CCSD(T)": 27.98, "ZBL": 17.7, "Kr–C": 20.66, "Molière": 28.0}, {"distance_Å": 1.5, "r²SCAN": 20.63, "LDA": 19.17, "PBE0": 20.56, "ωB97M-V": 21.11, "Hartree–Fock": 23.13, "MP2": 20.98, "CCSD(T)": 21.25, "ZBL": 12.92, "Kr–C": 14.95, "Molière": 20.02}, {"distance_Å": 1.6, "r²SCAN": 15.48, "LDA": 14.21, "PBE0": 15.37, "ωB97M-V": 15.79, "Hartree–Fock": 17.44, "MP2": 15.73, "CCSD(T)": 15.93, "ZBL": 9.533, "Kr–C": 10.89, "Molière": 14.38}, {"distance_Å": 1.8, "r²SCAN": 8.481, "LDA": 7.557, "PBE0": 8.363, "ωB97M-V": 8.594, "Hartree–Fock": 9.635, "MP2": 8.544, "CCSD(T)": 8.671, "ZBL": 5.36, "Kr–C": 5.866, "Molière": 7.503}, {"distance_Å": 2.0, "r²SCAN": 4.469, "LDA": 3.822, "PBE0": 4.389, "ωB97M-V": 4.506, "Hartree–Fock": 5.153, "MP2": 4.446, "CCSD(T)": 4.528, "ZBL": 3.129, "Kr–C": 3.21, "Molière": 3.964}, {"distance_Å": 2.2, "r²SCAN": 2.277, "LDA": 1.831, "PBE0": 2.234, "ωB97M-V": 2.282, "Hartree–Fock": 2.694, "MP2": 2.229, "CCSD(T)": 2.281, "ZBL": 1.885, "Kr–C": 1.778, "Molière": 2.115}, {"distance_Å": 2.4, "r²SCAN": 1.122, "LDA": 0.82, "PBE0": 1.107, "ωB97M-V": 1.115, "Hartree–Fock": 1.385, "MP2": 1.077, "CCSD(T)": 1.111, "ZBL": 1.165, "Kr–C": 0.994, "Molière": 1.138}, {"distance_Å": 2.6, "r²SCAN": 0.532, "LDA": 0.329, "PBE0": 0.534, "ωB97M-V": 0.522, "Hartree–Fock": 0.703, "MP2": 0.497, "CCSD(T)": 0.519, "ZBL": 0.736, "Kr–C": 0.56, "Molière": 0.617}, {"distance_Å": 2.8, "r²SCAN": 0.239, "LDA": 0.104, "PBE0": 0.249, "ωB97M-V": 0.229, "Hartree–Fock": 0.353, "MP2": 0.214, "CCSD(T)": 0.228, "ZBL": 0.473, "Kr–C": 0.317, "Molière": 0.336}, {"distance_Å": 3.0, "r²SCAN": 0.099, "LDA": 0.01, "PBE0": 0.111, "ωB97M-V": 0.091, "Hartree–Fock": 0.175, "MP2": 0.08, "CCSD(T)": 0.09, "ZBL": 0.309, "Kr–C": 0.181, "Molière": 0.184}, {"distance_Å": 3.25, "r²SCAN": 0.025, "LDA": -0.027, "PBE0": 0.036, "ωB97M-V": 0.02, "Hartree–Fock": 0.072, "MP2": 0.012, "CCSD(T)": 0.018, "ZBL": 0.183, "Kr–C": 0.09, "Molière": 0.087}], "closest_approach": {"about": "The turning point of a head-on collision with that energy in the centre-of-mass frame, by interpolating each method's energies.", "values": [{"energy_eV": 1, "distance_Å": {"r²SCAN": 2.432, "LDA": 2.352, "PBE0": 2.429, "ωB97M-V": 2.43, "Hartree–Fock": 2.496, "MP2": 2.42, "CCSD(T)": 2.428, "ZBL": 2.466, "Kr–C": 2.398, "Molière": 2.442}, "formulas'_errors_in_%_of_r²SCAN's_distance": {"ZBL": 1.4, "Kr–C": -1.4, "Molière": 0.4}, "of_the_methods_but_Hartree–Fock": {"spread_in_%_of_r²SCAN's_distance": 3.3, "against_ZBL": "all stop the atoms closer together"}}, {"energy_eV": 3, "distance_Å": {"r²SCAN": 2.119, "LDA": 2.068, "PBE0": 2.114, "ωB97M-V": 2.121, "Hartree–Fock": 2.167, "MP2": 2.115, "CCSD(T)": 2.121, "ZBL": 2.016, "Kr–C": 2.023, "Molière": 2.088}, "formulas'_errors_in_%_of_r²SCAN's_distance": {"ZBL": -4.9, "Kr–C": -4.6, "Molière": -1.5}, "of_the_methods_but_Hartree–Fock": {"spread_in_%_of_r²SCAN's_distance": 2.5, "against_ZBL": "all stop the atoms farther apart"}}, {"energy_eV": 10, "distance_Å": {"r²SCAN": 1.746, "LDA": 1.713, "PBE0": 1.742, "ωB97M-V": 1.751, "Hartree–Fock": 1.788, "MP2": 1.749, "CCSD(T)": 1.754, "ZBL": 1.584, "Kr–C": 1.627, "Molière": 1.711}, "formulas'_errors_in_%_of_r²SCAN's_distance": {"ZBL": -9.3, "Kr–C": -6.8, "Molière": -2.0}, "of_the_methods_but_Hartree–Fock": {"spread_in_%_of_r²SCAN's_distance": 2.4, "against_ZBL": "all stop the atoms farther apart"}}, {"energy_eV": 30, "distance_Å": {"r²SCAN": 1.364, "LDA": 1.343, "PBE0": 1.363, "ωB97M-V": 1.373, "Hartree–Fock": 1.391, "MP2": 1.371, "CCSD(T)": 1.373, "ZBL": 1.241, "Kr–C": 1.288, "Molière": 1.38}, "formulas'_errors_in_%_of_r²SCAN's_distance": {"ZBL": -9.0, "Kr–C": -5.6, "Molière": 1.2}, "of_the_methods_but_Hartree–Fock": {"spread_in_%_of_r²SCAN's_distance": 2.2, "against_ZBL": "all stop the atoms farther apart"}}, {"energy_eV": 100, "distance_Å": {"r²SCAN": 0.986, "LDA": 0.979, "PBE0": 0.986, "ωB97M-V": 0.988, "Hartree–Fock": 0.997, "MP2": 0.987, "CCSD(T)": 0.988, "ZBL": 0.915, "Kr–C": 0.952, "Molière": 1.035}, "formulas'_errors_in_%_of_r²SCAN's_distance": {"ZBL": -7.2, "Kr–C": -3.5, "Molière": 5.0}, "of_the_methods_but_Hartree–Fock": {"spread_in_%_of_r²SCAN's_distance": 0.9, "against_ZBL": "all stop the atoms farther apart"}}, {"energy_eV": 300, "distance_Å": {"r²SCAN": 0.717, "LDA": 0.714, "PBE0": 0.717, "ωB97M-V": 0.719, "Hartree–Fock": 0.721, "MP2": 0.718, "CCSD(T)": 0.718, "ZBL": 0.663, "Kr–C": 0.69, "Molière": 0.747}, "formulas'_errors_in_%_of_r²SCAN's_distance": {"ZBL": -7.6, "Kr–C": -3.8, "Molière": 4.1}, "of_the_methods_but_Hartree–Fock": {"spread_in_%_of_r²SCAN's_distance": 0.6, "against_ZBL": "all stop the atoms farther apart"}}, {"energy_eV": 1000, "distance_Å": {"r²SCAN": 0.4555, "LDA": 0.4543, "PBE0": 0.4554, "ωB97M-V": 0.4557, "Hartree–Fock": 0.4565, "MP2": 0.4556, "CCSD(T)": 0.4557, "ZBL": 0.4398, "Kr–C": 0.4565, "Molière": 0.4758}, "formulas'_errors_in_%_of_r²SCAN's_distance": {"ZBL": -3.4, "Kr–C": 0.2, "Molière": 4.5}, "of_the_methods_but_Hartree–Fock": {"spread_in_%_of_r²SCAN's_distance": 0.3, "against_ZBL": "all stop the atoms farther apart"}}, {"energy_eV": 3000, "distance_Å": {"r²SCAN": 0.2935, "LDA": 0.2929, "PBE0": 0.2934, "ωB97M-V": 0.2936, "Hartree–Fock": 0.294, "MP2": 0.2936, "CCSD(T)": 0.2936, "ZBL": 0.2831, "Kr–C": 0.2908, "Molière": 0.2901}, "formulas'_errors_in_%_of_r²SCAN's_distance": {"ZBL": -3.5, "Kr–C": -0.9, "Molière": -1.1}, "of_the_methods_but_Hartree–Fock": {"spread_in_%_of_r²SCAN's_distance": 0.3, "against_ZBL": "all stop the atoms farther apart"}}]}, "momentum_transfer_cross_section": {"about": "The classical scattering integral of 1 − cos θ over the impact area, at that energy in the centre-of-mass frame, by our own quadrature. A calculated curve counts only where it's positive, so the pair's attraction is left out. The nuclear stopping is the energy that the moving atom loses to one at rest, integrated over the impact area, and so is that area times half its loss in a head-on collision. It's for the elements' mean masses, and leaves out electronic stopping.", "values": [{"energy_eV": 100, "area_Å²": {"r²SCAN": 3.73, "LDA": 3.64, "PBE0": 3.72, "ωB97M-V": 3.75, "Hartree–Fock": 3.84, "MP2": 3.74, "CCSD(T)": 3.75, "ZBL": 3.19, "Kr–C": 3.46, "Molière": 4.06}, "formulas'_errors_in_%_of_r²SCAN's_area": {"ZBL": -14.3, "Kr–C": -7.1, "Molière": 9.0}, "nuclear_stopping": {"Ar on Ar": {"energy_in_the_laboratory_eV": 200, "eV_Å²": {"r²SCAN": 373.0, "ZBL": 319.0}}}}, {"energy_eV": 300, "area_Å²": {"r²SCAN": 2.06, "LDA": 2.03, "PBE0": 2.05, "ωB97M-V": 2.06, "Hartree–Fock": 2.09, "MP2": 2.06, "CCSD(T)": 2.06, "ZBL": 1.74, "Kr–C": 1.89, "Molière": 2.24}, "formulas'_errors_in_%_of_r²SCAN's_area": {"ZBL": -15.2, "Kr–C": -8.1, "Molière": 8.9}, "nuclear_stopping": {"Ar on Ar": {"energy_in_the_laboratory_eV": 600, "eV_Å²": {"r²SCAN": 617.0, "ZBL": 523.0}}}}, {"energy_eV": 1000, "area_Å²": {"r²SCAN": 0.894, "LDA": 0.888, "PBE0": 0.894, "ωB97M-V": 0.895, "Hartree–Fock": 0.9, "MP2": 0.895, "CCSD(T)": 0.895, "ZBL": 0.807, "Kr–C": 0.873, "Molière": 0.988}, "formulas'_errors_in_%_of_r²SCAN's_area": {"ZBL": -9.7, "Kr–C": -2.3, "Molière": 10.6}, "nuclear_stopping": {"Ar on Ar": {"energy_in_the_laboratory_eV": 2000, "eV_Å²": {"r²SCAN": 894.0, "ZBL": 807.0}}}}, {"energy_eV": 3000, "area_Å²": {"r²SCAN": 0.384, "LDA": 0.382, "PBE0": 0.383, "ωB97M-V": 0.384, "Hartree–Fock": 0.385, "MP2": 0.384, "CCSD(T)": 0.384, "ZBL": 0.357, "Kr–C": 0.381, "Molière": 0.397}, "formulas'_errors_in_%_of_r²SCAN's_area": {"ZBL": -7.0, "Kr–C": -0.7, "Molière": 3.5}, "nuclear_stopping": {"Ar on Ar": {"energy_in_the_laboratory_eV": 6000, "eV_Å²": {"r²SCAN": 1150.0, "ZBL": 1070.0}}}}]}, "electronic_states": {"about": "In r²SCAN. The screening is the energy as a share of the bare nuclei's repulsion. The spin is the excess of electrons with one spin over those with the other, or 2S. Where S² is well over S(S + 1), the determinant mixes several spin states, and its spin needn't be the true ground state's. Other methods' spins are given where their lowest configuration's differs. A dipole is positive if the second atom's end is. The next configuration's energy is over the lowest's, and is given only where one that was run lies within 1 eV. It has to differ in its numbers of σ, π, δ or φ electrons, or of doubly filled orbitals.", "values": [{"distance_Å": 0.15, "screening": 0.363, "electrons": "18 σ, 14 π, 4 δ", "spin": 2, "S²": 2.02, "highest_filled_level_eV": -5.18, "next_configuration_eV": 0.59, "starts_tried": 13}, {"distance_Å": 0.2, "screening": 0.278, "electrons": "17 σ, 15 π, 4 δ", "spin": 4, "S²": 6.0, "highest_filled_level_eV": -5.01, "starts_tried": 18}, {"distance_Å": 0.25, "screening": 0.222, "electrons": "17 σ, 15 π, 4 δ", "spin": 4, "S²": 6.0, "highest_filled_level_eV": -3.66, "next_configuration_eV": 0.55, "starts_tried": 18}, {"distance_Å": 0.3, "screening": 0.184, "electrons": "19 σ, 13 π, 4 δ", "spin": 2, "S²": 2.0, "highest_filled_level_eV": -2.26, "spin_in_other_methods": {"ωB97M-V": 0, "Hartree–Fock": 0, "MP2": 0, "CCSD(T)": 0}, "next_configuration_eV": 0.4, "starts_tried": 14}, {"distance_Å": 0.35, "screening": 0.148, "electrons": "19 σ, 13 π, 4 δ", "spin": 2, "S²": 2.0, "highest_filled_level_eV": -2.55, "next_configuration_eV": 0.14, "starts_tried": 12}, {"distance_Å": 0.4, "screening": 0.12, "electrons": "18 σ, 14 π, 4 δ", "spin": 2, "S²": 2.0, "highest_filled_level_eV": -1.3, "next_configuration_eV": 0.84, "starts_tried": 11}, {"distance_Å": 0.45, "screening": 0.0996, "electrons": "18 σ, 14 π, 4 δ", "spin": 2, "S²": 2.0, "highest_filled_level_eV": -1.78, "starts_tried": 11}, {"distance_Å": 0.5, "screening": 0.0838, "electrons": "18 σ, 14 π, 4 δ", "spin": 2, "S²": 2.0, "highest_filled_level_eV": -2.35, "starts_tried": 13}, {"distance_Å": 0.6, "screening": 0.0621, "electrons": "18 σ, 14 π, 4 δ", "spin": 2, "S²": 2.01, "highest_filled_level_eV": -3.63, "starts_tried": 19}, {"distance_Å": 0.7, "screening": 0.0483, "electrons": "18 σ, 15 π, 3 δ", "spin": 2, "S²": 2.4, "highest_filled_level_eV": -3.85, "spin_in_other_methods": {"Hartree–Fock": 6}, "next_configuration_eV": 0.08, "starts_tried": 24}, {"distance_Å": 0.8, "screening": 0.037, "electrons": "18 σ, 16 π, 2 δ", "spin": 2, "S²": 2.0, "highest_filled_level_eV": -3.41, "next_configuration_eV": 0.69, "starts_tried": 21}, {"distance_Å": 0.9, "screening": 0.0275, "electrons": "18 σ, 17 π, 1 δ", "spin": 2, "S²": 2.0, "highest_filled_level_eV": -2.63, "next_configuration_eV": 0.14, "starts_tried": 24}, {"distance_Å": 1.0, "screening": 0.0203, "electrons": "19 σ, 16 π, 1 δ", "spin": 2, "S²": 2.0, "highest_filled_level_eV": -2.1, "spin_in_other_methods": {"LDA": 0, "PBE0": 0, "ωB97M-V": 0, "MP2": 0, "CCSD(T)": 0}, "next_configuration_eV": 0.06, "starts_tried": 18}, {"distance_Å": 1.1, "screening": 0.0153, "electrons": "20 σ, 16 π", "spin": 0, "S²": 0.35, "highest_filled_level_eV": -2.67, "spin_in_other_methods": {"Hartree–Fock": 2}, "next_configuration_eV": 0.52, "starts_tried": 14}, {"distance_Å": 1.2, "screening": 0.012, "electrons": "20 σ, 16 π", "spin": 0, "S²": 0.0, "highest_filled_level_eV": -2.66, "next_configuration_eV": 0.75, "starts_tried": 12}, {"distance_Å": 1.3, "screening": 0.00985, "electrons": "20 σ, 16 π", "spin": 2, "S²": 2.0, "highest_filled_level_eV": -2.4, "starts_tried": 13}, {"distance_Å": 1.4, "screening": 0.00819, "electrons": "20 σ, 16 π", "spin": 2, "S²": 2.0, "highest_filled_level_eV": -2.47, "spin_in_other_methods": {"LDA": 0, "MP2": 0}, "next_configuration_eV": 0.1, "starts_tried": 10}, {"distance_Å": 1.5, "screening": 0.00663, "electrons": "20 σ, 16 π", "spin": 0, "S²": 0.0, "highest_filled_level_eV": -2.32, "starts_tried": 8}, {"distance_Å": 1.6, "screening": 0.00531, "electrons": "20 σ, 16 π", "spin": 0, "S²": 0.0, "highest_filled_level_eV": -3.06, "starts_tried": 6}, {"distance_Å": 1.8, "screening": 0.00327, "electrons": "20 σ, 16 π", "spin": 0, "S²": 0.0, "highest_filled_level_eV": -4.92, "starts_tried": 5}, {"distance_Å": 2.0, "screening": 0.00192, "electrons": "20 σ, 16 π", "spin": 0, "S²": 0.0, "highest_filled_level_eV": -6.58, "starts_tried": 5}, {"distance_Å": 2.2, "screening": 0.00107, "electrons": "20 σ, 16 π", "spin": 0, "S²": 0.0, "highest_filled_level_eV": -7.83, "starts_tried": 5}, {"distance_Å": 2.4, "screening": 0.000577, "electrons": "20 σ, 16 π", "spin": 0, "S²": 0.0, "highest_filled_level_eV": -8.71, "starts_tried": 5}, {"distance_Å": 2.6, "screening": 0.000297, "electrons": "20 σ, 16 π", "spin": 0, "S²": 0.0, "highest_filled_level_eV": -9.33, "starts_tried": 5}, {"distance_Å": 2.8, "screening": 0.000144, "electrons": "20 σ, 16 π", "spin": 0, "S²": 0.0, "highest_filled_level_eV": -9.75, "starts_tried": 5}, {"distance_Å": 3.0, "screening": 6.35e-05, "electrons": "20 σ, 16 π", "spin": 0, "S²": 0.0, "highest_filled_level_eV": -10.05, "starts_tried": 5}, {"distance_Å": 3.25, "screening": 1.76e-05, "electrons": "20 σ, 16 π", "spin": 0, "S²": 0.0, "highest_filled_level_eV": -10.29, "starts_tried": 5}]}, "convergence_with_the_basis": [{"distance_Å": 0.3, "r²SCAN_eV": {"double_zeta": 2885.8, "triple_zeta": 2860.1, "quadruple_zeta": 2858.5}, "triple_over_quadruple_in_%": 0.1}, {"distance_Å": 0.7, "r²SCAN_eV": {"double_zeta": 328.7, "triple_zeta": 321.7, "quadruple_zeta": 321.3}, "triple_over_quadruple_in_%": 0.1}, {"distance_Å": 1.4, "r²SCAN_eV": {"double_zeta": 28.03, "triple_zeta": 27.29, "quadruple_zeta": 27.21}, "triple_over_quadruple_in_%": 0.3}, {"distance_Å": 2.2, "r²SCAN_eV": {"double_zeta": 2.322, "triple_zeta": 2.277, "quadruple_zeta": 2.273}, "triple_over_quadruple_in_%": 0.2}], "against_VASP": {"about": "How close VASP's PAW files can come. These are other runs than those above: r²SCAN without spin and with Fermi smearing of 0.3 eV, for the pair and its atoms, so that both codes treat spin and occupations alike. The values are free energies. VASP had its PBE-made files, a cubic box of 11 Å and the stated cutoff. Its error is against PySCF with all electrons, and includes those of its frozen cores, its overlapping spheres, its cutoff and its box, and that of PySCF's basis. The box's reached 3.5% in tests with Cs, at 3 eV. VASP's error is given as a percentage only where the all-electron repulsion is over 3 eV. A null is a run that didn't converge or finish, as VASP's may not where its spheres overlap far.", "values": [{"distance_Å": 0.7, "all_electrons_eV": 321.9, "VASP_eV": {"Ar at 400 eV": 349.3, "Ar_GW at 900 eV": 320.2}, "error_in_%": {"Ar at 400 eV": 8.5, "Ar_GW at 900 eV": -0.5}}, {"distance_Å": 0.8, "all_electrons_eV": 216.0, "VASP_eV": {"Ar at 400 eV": 227.3, "Ar_GW at 900 eV": 210.5}, "error_in_%": {"Ar at 400 eV": 5.3, "Ar_GW at 900 eV": -2.5}}, {"distance_Å": 0.9, "all_electrons_eV": 142.5, "VASP_eV": {"Ar at 400 eV": 145.3, "Ar_GW at 900 eV": 140.5}, "error_in_%": {"Ar at 400 eV": 2.0, "Ar_GW at 900 eV": -1.3}}, {"distance_Å": 1.0, "all_electrons_eV": 94.56, "VASP_eV": {"Ar at 400 eV": 94.22, "Ar_GW at 900 eV": 94.94}, "error_in_%": {"Ar at 400 eV": -0.4, "Ar_GW at 900 eV": 0.4}}, {"distance_Å": 1.1, "all_electrons_eV": 64.68, "VASP_eV": {"Ar at 400 eV": 63.81, "Ar_GW at 900 eV": 65.2}, "error_in_%": {"Ar at 400 eV": -1.3, "Ar_GW at 900 eV": 0.8}}, {"distance_Å": 1.2, "all_electrons_eV": 46.58, "VASP_eV": {"Ar at 400 eV": 46.03, "Ar_GW at 900 eV": 46.84}, "error_in_%": {"Ar at 400 eV": -1.2, "Ar_GW at 900 eV": 0.6}}, {"distance_Å": 1.3, "all_electrons_eV": 35.35, "VASP_eV": {"Ar at 400 eV": 35.09, "Ar_GW at 900 eV": 35.45}, "error_in_%": {"Ar at 400 eV": -0.7, "Ar_GW at 900 eV": 0.3}}, {"distance_Å": 1.4, "all_electrons_eV": 27.08, "VASP_eV": {"Ar at 400 eV": 26.95, "Ar_GW at 900 eV": 27.09}, "error_in_%": {"Ar at 400 eV": -0.5, "Ar_GW at 900 eV": 0.0}}, {"distance_Å": 1.5, "all_electrons_eV": 20.56, "VASP_eV": {"Ar at 400 eV": 20.48, "Ar_GW at 900 eV": 20.55}, "error_in_%": {"Ar at 400 eV": -0.4, "Ar_GW at 900 eV": -0.1}}, {"distance_Å": 1.6, "all_electrons_eV": 15.47, "VASP_eV": {"Ar at 400 eV": 15.41, "Ar_GW at 900 eV": 15.46}, "error_in_%": {"Ar at 400 eV": -0.4, "Ar_GW at 900 eV": 0.0}}, {"distance_Å": 1.8, "all_electrons_eV": 8.481, "VASP_eV": {"Ar at 400 eV": 8.438, "Ar_GW at 900 eV": 8.471}, "error_in_%": {"Ar at 400 eV": -0.5, "Ar_GW at 900 eV": -0.1}}, {"distance_Å": 2.0, "all_electrons_eV": 4.469, "VASP_eV": {"Ar at 400 eV": 4.451, "Ar_GW at 900 eV": 4.462}, "error_in_%": {"Ar at 400 eV": -0.4, "Ar_GW at 900 eV": -0.2}}]}, "notes_on_the_results": {"doubts": ["At 0.3, 1 Å a coupled-cluster amplitude is over 0.25, so one determinant describes the pair poorly, and MP2 and CCSD(T) are less sure there."]}, "run_times": ["a free atom's levels in PySCF, in r²SCAN and then Hartree–Fock, to choose its frozen core (1 atoms): 3 s on 16 vCPUs (AMD EPYC).", "all-electron runs of a free atom in PySCF: a search of its configurations in r²SCAN, and then LDA, PBE0, ωB97M-V, Hartree–Fock, MP2 and CCSD(T) (1 atoms): 14 s on 16 vCPUs (AMD EPYC).", "all-electron runs of the pair at each distance in PySCF: a search of its configurations in r²SCAN, and then LDA, PBE0, ωB97M-V, Hartree–Fock, MP2 and CCSD(T) (2 atoms): 2,619 s on 16 vCPUs (AMD EPYC).", "a search of the pair's configurations, in all-electron Hartree–Fock in PySCF (2 atoms): 68 s on 16 vCPUs (AMD EPYC).", "all-electron r²SCAN single points without spin in PySCF, of the pair and its atoms (2 atoms): 34 s on 16 vCPUs (AMD EPYC)."]}